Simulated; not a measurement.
{"formula": "CuPuBr5", "space_group": "C2/c", "property": "orbital make-up of the electronic states", "method": {"name": "r²SCAN+U+rVV10 (U = 3 eV on Cu), with Löwdin's projections of the states", "program": "our DFT code", "known_error": "In our tests on eleven compounds of Cr to Ni, VASP's U, which acts on other orbitals than our DFT code's, gave the d states 1 to 9 points more of the valence edge, in one made the lowest empty state another band's, and moved the d states' centre up by up to 0.4 eV and the anion's p down by up to 0.6 in the five where those were compared, while another choice of orbitals often changes a share by 10 to 60% of itself."}, "notes": ["Our DFT code projects the states on free atoms' orbitals, made orthogonal by Löwdin's method, and our own script averages over energy, so counts and shares are approximate.", "A shell's centre is the mean energy of the middle 80% of its filled states, over all its element's atoms, and its marks are the means around their 10% and 90% points. Its count includes its share of the bonds, so a formally empty shell has one too.", "Energies are from the valence-band top, and states are counted down to −12 eV, or −17 for Pu 6d and Br 4p. A shell may have gaps between its marks, so its centre is a mean and needn't be a level. Weight in a distant band can pull a mark far out, and the centre too.", "The U lowers the filled states of the shell that it acts on and raises the empty ones, so these figures depend on its size.", "In reality the 5f states of Pu are much changed by spin–orbit coupling and by correlation, which are left out, so their figures are only a rough guide.", "The shares of the highest filled and the lowest empty state are means over any states that are degenerate with them. Those within 0.3 eV can differ, since a flatter band nearby can outweigh that state.", "The rest of the states lies in shells that aren't named, such as most elements' outer s, or in no orbital, as between the atoms. Most metals' empty p shells aren't projected on, so their neighbours' counts and shares take in part of that weight.", "The d shell of Pu is wide enough to take in part of the neighbours' states, so its weight in the filled states can be too high.", "These states are calculated without spin–orbit coupling, which would split Br 4p.", "The remaining notes are on the crystal's structure and ground state.", "A partly filled 5f shell has several states in r²SCAN, and a calculation can end in one that is up to 0.1 eV per atom above the lowest, with another gap and another ranking of the magnetic orders.", "r²SCAN puts the filled 5f levels of plutonium too high and the empty ones too low, so the real gap may be much wider than r²SCAN's, as it was by 1.5 to 2 eV in our tests of three dioxides.", "r²SCAN+U+rVV10 can choose the wrong magnetic order, or give one to a crystal that really has none."], "caution": "The crystal's structure or ground state is in some doubt; see the notes after the results.", "structure": {"cell": {"a": 10.699, "b": 9.32, "c": 10.413, "beta": 117.55}, "sites": [["Cu", "4e", 0, 0.1434, 0.25], ["Pu", "4c", 0.25, 0.25, 0], ["Br", "4e", 0, 0.6745, 0.25], ["Br", "8f", 0.1147, 0.3154, 0.1599], ["Br", "8f", 0.1649, 0.0314, 0.4715]], "relaxed_in": "r²SCAN+U+rVV10 (U = 3 eV on Cu)", "starting_structure": "a calculated one from the Alexandria database"}, "values": {"filled_shells": {"Cu 3d": {"electrons_per_atom": 9.8, "centre_eV": -1.51, "lower_mark_eV": -3.1, "upper_mark_eV": -0.3}, "Pu 6d": {"electrons_per_atom": 2.2, "centre_eV": null, "lower_mark_eV": null, "upper_mark_eV": -1.3}, "Pu 5f": {"electrons_per_atom": 5.0, "centre_eV": -1.51, "lower_mark_eV": -2.6, "upper_mark_eV": -0.5}, "Br 4p": {"electrons_per_atom": 5.3, "centre_eV": -2.27, "lower_mark_eV": -3.7, "upper_mark_eV": -0.7}}, "shares_within_0.3_eV_of_the_valence_band_top_percent": {"Br 4p": 41, "Cu 3d": 40, "Pu 5f": 15, "Pu 6d": 1, "the rest": 2}, "shares_within_0.3_eV_of_the_conduction_band_bottom_percent": {"Pu 5f": 79, "Br 4p": 16, "Cu 3d": 3, "the rest": 2}, "shares_of_the_highest_filled_state_percent": {"Br 4p": 52, "Cu 3d": 41, "Pu 5f": 5, "Pu 6d": 1, "the rest": 2}, "shares_of_the_lowest_empty_state_percent": {"Pu 5f": 92, "Br 4p": 6, "Cu 3d": 1, "the rest": 1}, "other_spins_edge_below_the_valence_band_top_eV": 0.22, "other_spins_edge_above_the_conduction_band_bottom_eV": 1.55, "top_and_bottom_have_opposite_spins": false}, "ground_state": {"method": "r²SCAN+U+rVV10", "program": "our DFT code", "energy_above_hull_meV_per_atom": 73, "magnetic_order": "ferromagnetic"}, "notes_on_the_results": {"notes": ["Part of Pu 6d lies far down, among the s bands, which pull its lower mark down to −14.5 eV, and can pull its centre too, which comes out at −4.95 eV, so neither is given as a value.", "The remaining notes are on the crystal's structure and ground state.", "The ground state's moments on plutonium are the spins alone, without the orbital moments that spin–orbit coupling brings. The real moments on plutonium, and their order, may be quite different, or they may vanish."]}, "run_times": {"this_property": ["Our DFT code, r²SCAN+U+rVV10 single point with density of states (14 atoms, 5×5×5 k-mesh, 9×9×9 k-mesh for the density of states, spin-polarised): 3.8 min on 16 vCPUs (Intel Xeon)."]}}